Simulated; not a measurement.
{"step": "Ni(tmeda)Cl2* + Al(C2H5)2* → Ni(tmeda)Cl* + Al(C2H5)2Cl*", "abbreviations": {"tmeda": "tetramethylethylenediamine, C6H16N2"}, "face": "NiAl(110)", "about": "Part of a network of reactions for the thermal atomic layer deposition of NiAl on itself. The slab was cut from the crystal at rev-vdW-DF2's lattice (a = 2.881 Å), and is 6.2 Å thick, with its lowest 50% of atoms held and Al and Ni outermost. In rev-vdW-DF2 it had the lowest surface energy of 8 endings of 5 low-index faces that aren't polar, each in its smallest cell, at chemical potentials midway between those of the film's equilibria with its two neighbouring solids. In rev-vdW-DF2's tests of this slab with Cl, CO and an adatom, a finer k-mesh than the energies' moved an energy of adsorption by up to 0.02 eV (1.2%), a wider cell (where the site was the same) by 0.01 eV (1.1%), and more held layers by 0.04 eV (2.9%), where the percentages are of those energies' mean size.", "method": "Plane-wave PAW DFT in our DFT code. rev-vdW-DF2 made the structures and vibrations, from starts that learned potentials proposed, and r²SCAN+rVV10, optB88-vdW and RPBE are single points on those structures. optB88-vdW is close kin to rev-vdW-DF2, so their agreement shows little, and RPBE has no dispersion, so it binds large fragments too weakly. A star marks what is adsorbed. Each fragment is alone in its cell on a clean face, where a film that grows is crowded and rough. Energies are electronic, with no zero-point energy unless they say so. The slab is Al56Ni56, with its lowest 56 atoms held, in a cell of 1.64 nm² by 25 Å, with a dipole correction. Its k-mesh is 2×2 shifted for structures and 3×3 for energies, which are extrapolated from a Gaussian smearing of 0.2 eV. Each energy had a search for lower electronic states. rev-vdW-DF2's also tested for a magnet, and the other methods have spin only where it found one. Wavenumbers are with the slab held still, so by the reduced mass the stretch of a bond to one of its atoms is too low, by up to about half where that atom is much the lighter. Reactants and products are each at their lowest found, and apart, from runs that aren't among those timed here. For a metal complex that any cycle doses, a whole silane, H2, O2, O3 and N2O, that is only among the forms in which it lands from the gas. Atoms count as bonded within 1.22 times the sum of their covalent radii plus 0.1 Å, and hollows of different stacking aren't told apart.", "search": "The learned potential PET-MAD began 18 scans and 40 guesses with the bonds half made, and refined the lowest, which it also tried at 24 other places. Another learned potential climbed from 32 copies of the lowest tops. DFT tried 3 of the lowest paths, and a lower one may exist. Moves between sites and conformers are taken to be faster than the step. One calculator jumped between all these structures, which is the likely cause of any warning on its trajectory's energy.", "known_errors": ["Against 15 barriers of small molecules on Ru, Rh, Ir and NiAl, derived from measurements (three are those of functionals that match molecular beams, one of them RPBE), the mean absolute error was 0.41 eV (46% of the mean size) in rev-vdW-DF2, 0.50 (55%) in r²SCAN+rVV10, 0.35 (39%) in optB88-vdW and 0.16 (18%) in RPBE. On average rev-vdW-DF2 put the 7 from the gas 0.56 eV (77%) too low, the 5 splittings on the surface 0.29 eV (31%) too low and the 3 recombinations 0.28 eV (22%) too high. In rev-vdW-DF2, 29 differences between them of over 0.2 eV (0.87 on average) were 58% off, and 86% had the right sign. So rev-vdW-DF2 missed our pass mark (0.2 eV and 25%, with differences under 50% off and 85% right in sign). RPBE met it. Trends between faces are barely tested. No measured case had a halogen, a precursor or a large ligand, or was on Mo or a silicide.", "In all 26 whole reactions that were checked against tabulated enthalpies (of metal halides, carbonyls and RuO₄), all four methods put the way from the gaseous precursor to the film too far uphill, by a mean 1.6 to 1.9 eV a molecule (47% to 57% of the mean size). Their spread doesn't show this error, and how it's shared among the steps is unknown.", "A random 162 steps were searched again on PET-MAD alone, about three times as hard and from another seed. In rev-vdW-DF2 its top was over 0.1 eV lower (about 14% of a typical barrier) in 24, and that much higher in 11. Only 10 of the lower ones were converged saddles that lead to the products, and those were at most 0.5 eV lower.", "As a test of the program alone, VASP made r²SCAN+rVV10 single points on the same structures for 1099 steps of smaller fragments without spin. Its barriers differed from our DFT code's by a mean 0.004 eV (0.6% of their mean size), and by at most 0.03."], "outcome": "The top is a saddle that was converged on DFT's forces, with a negative curvature along its mode. DFT relaxations from its two sides gave the structures before and after it. Those could stop at 0.05 eV/Å, so either may be a shelf and no true minimum.", "top_above_the_reactants_eV": {"r²SCAN+rVV10": 0.28, "optB88-vdW": 0.11, "RPBE": 0.51}, "reaction_energy_eV": {"rev-vdW-DF2": -1.14, "r²SCAN+rVV10": -0.75, "optB88-vdW": -1.14, "RPBE": -0.8, "range": "0.39 eV, 41% of their mean size (0.39 eV without RPBE)", "signs": "agree"}, "rates": {"about": "By transition-state theory, at kT/h over the highest in free energy of the top and the two sides, with no tunnelling, diffusion or count of equivalent paths. Where two fragments meet, a constant is per site, and is to be multiplied by both coverages. The adsorbate's atoms vibrate harmonically on a rigid slab, with imaginary modes and those under 50 cm⁻¹ raised to that, which understates the entropy of what is loosely bound.", "°C": [200, 300, 400], "forward": {"rev-vdW-DF2_zero_point_change_to_the_top_eV": 0.0, "rev-vdW-DF2_prefactor_over_the_top_at_300_°C_per_s": "1.1e+12", "log10_rate_constant_per_s": {"rev-vdW-DF2": [9.7, 10.1, 10.4], "r²SCAN+rVV10": [9.1, 9.6, 9.9], "optB88-vdW": [10.8, 11.0, 11.2], "RPBE": [6.6, 7.5, 8.2], "range": [4.2, 3.5, 3.0], "range_without_RPBE": [1.7, 1.4, 1.3]}}, "backward": {"rev-vdW-DF2_zero_point_change_to_the_top_eV": 0.0, "rev-vdW-DF2_prefactor_over_the_top_at_300_°C_per_s": "1.1e+13", "log10_rate_constant_per_s": {"rev-vdW-DF2": [-1.3, 1.2, 3.0], "r²SCAN+rVV10": [2.1, 4.1, 5.4], "optB88-vdW": [-0.3, 2.0, 3.7], "RPBE": [-0.9, 1.6, 3.3], "range": [3.4, 2.9, 2.4], "range_without_RPBE": [3.4, 2.9, 2.4]}}}, "in_rev-vdW-DF2": {"apart": {"Ni(tmeda)Cl2*": "Cl to 1 Al and 1 Ni; Cl to 1 Al", "Al(C2H5)2*": "Al to 2 Al and 2 Ni", "Al(C2H5)2Cl*": "Al to 2 Al and 1 Ni; Cl to 1 Al", "Ni(tmeda)Cl*": "Ni to 2 Al and 2 Ni; N to 1 Al; Cl to 1 Ni"}, "along_the_path": {"before": {"eV_against_the_top_on_the_structures_mesh": -0.03, "parting_Ni1–Cl26_Å": 2.33, "forming_Cl26–Al28_Å": 3.06, "bonded": "Cl to 1 Al and 1 Ni; Cl to 1 Al; Al to 1 Al and 1 Ni"}, "top": {"eV_against_the_top_on_the_structures_mesh": 0.0, "parting_Ni1–Cl26_Å": 2.56, "forming_Cl26–Al28_Å": 2.66, "bonded": "Ni to 1 Al; Cl to 1 Ni; Cl to 1 Al; Al to 1 Al and 1 Ni"}, "after": {"eV_against_the_top_on_the_structures_mesh": -1.63, "parting_Ni1–Cl26_Å": 6.77, "forming_Cl26–Al28_Å": 2.38, "bonded": "Ni to 2 Al and 1 Ni; Cl to 1 Al; Cl to 1 Al and 1 Ni; Al to 1 Al and 1 Ni"}}, "at_the_top": {"bonds_to_the_slab_Å": {"Ni1–Al(s)": [2.82], "Cl26–Ni(s)": [2.55], "Cl27–Al(s)": [2.31], "Al28–Ni(s)": [2.45], "Al28–Al(s)": [3.05]}, "own_bonds_Å": {"Ni1–N6": 2.15, "C2–N6": 1.48, "N6–C7": 1.48, "N6–C11": 1.48, "C11–C14": 1.51, "Ni1–N17": 2.15, "C14–N17": 1.48, "N17–C18": 1.48, "N17–C22": 1.47, "Ni1–Cl26": 2.56, "Ni1–Cl27": 2.33, "Cl26–Al28": 2.66, "Al28–C29": 2.01, "C29–C32": 1.54, "Al28–C36": 2.0, "C36–C39": 1.53}, "bader_charge_e": -0.22, "bader_charges_e": {"Ni1": 0.54, "C2": 0.28, "N6": -0.94, "C7": 0.3, "C11": 0.31, "C14": 0.32, "N17": -0.94, "C18": 0.29, "C22": 0.29, "Cl26": -0.72, "Cl27": -0.73, "Al28": 2.01, "C29": -0.61, "C32": 0.02, "C36": -0.63, "C39": 0.03}, "work_function_eV": {"clean": 4.87, "with_it": 3.61}, "d_band_centre_of_the_bonded_atoms_when_clean_eV": -1.54, "moment_of_the_cell_μB": 1.1, "largest_move_of_a_slab_atom_Å": 0.14, "wavenumbers_cm-1": "41i 31 36 44 45 51 52 64 70 75 80 87 98 102 111 121 132 141 144 160 181 182 191 196 221 224 226 228 233 256 264 285 297 304 310 322 379 391 435 451 466 480 516 548 576 583 635 766 792 882 903 920 924 933 939 968 989 993 1002 1011 1029 1050 1077 1080 1107 1138 1143 1157 1166 1193 1207 1218 1219 1228 1264 1269 1333 1349 1355 1367 1384 1386 1388 1394 1412 1416 1418 1419 1424 1429 1434 1437 1442 1443 1444 1445 1448 1452 1456 1461 2869 2879 2881 2891 2893 2894 2896 2898 2899 2907 2907 2939 2941 2945 2966 2970 2978 2982 2988 2998 3008 3013 3021 3031 3059 3064", "structure_Å": "Ni1 0.00 0.00 2.77; C2 2.02 2.28 3.14; H3 2.77 1.55 2.80; H4 2.51 3.03 3.80; H5 1.63 2.78 2.25; N6 0.92 1.61 3.86; C7 -0.02 2.66 4.30; H8 -0.37 3.22 3.43; H9 -0.89 2.20 4.80; H10 0.48 3.35 5.00; C11 1.47 0.93 5.06; H12 2.17 1.61 5.59; H13 0.63 0.72 5.75; C14 2.17 -0.35 4.67; H15 2.62 -0.83 5.56; H16 2.98 -0.15 3.96; N17 1.21 -1.26 4.02; C18 0.35 -1.90 5.03; H19 -0.30 -2.65 4.55; H20 0.97 -2.41 5.79; H21 -0.30 -1.16 5.53; C22 1.95 -2.32 3.30; H23 1.24 -2.96 2.76; H24 2.54 -2.94 4.01; H25 2.63 -1.86 2.57; Cl26 -2.05 1.42 2.20; Cl27 -1.45 -1.79 2.40; Al28 -3.89 3.34 2.25; C29 -2.98 4.79 3.31; H30 -2.52 4.29 4.18; H31 -2.17 5.27 2.75; C32 -4.00 5.82 3.80; H33 -4.83 5.35 4.36; H34 -4.46 6.38 2.96; H35 -3.55 6.57 4.47; C36 -5.13 2.42 3.51; H37 -4.59 2.54 4.47; H38 -6.02 3.07 3.59; C39 -5.57 0.96 3.37; H40 -4.72 0.28 3.20; H41 -6.25 0.84 2.51; H42 -6.11 0.59 4.26; Al(s) 0.99 -0.21 0.13; Ni(s) -1.37 0.66 -0.14; Al(s) -1.41 -1.92 0.09; Al(s) -3.79 1.39 -0.10; Ni(s) -3.80 3.87 -0.14"}}, "notes": ["Ni(tmeda)Cl2* is taken as it lands from the gas, with no full bond from its Ni to the slab. A form with one may be much lower, and may be the one in which it lands on another face.", "Whatever has over nine atoms other than H is in a wider cell than the rest. Each energy is taken against its own cell's clean slab.", "Past the top further bonds part, to give Ni(tmeda)* + Al(C2H5)2Cl* + Cl*, so the path doesn't end at the equation's products, and any backward rate follows only from detailed balance."], "run_times": ["a search for a fragment's poses with the learned potential PET-MAD (139 atoms): 612 s on 16 vCPUs (AMD EPYC).", "a search for a step's saddles with the learned potential PET-MAD (154 atoms): 4,632 s on 16 vCPUs (Intel Xeon).", "rev-vdW-DF2 search for a saddle and its ends in our DFT code, with the learned potential PET-MAD choosing the steps, 2 runs (154 atoms): 2,219 to 10,714 s each on 16 vCPUs (AMD EPYC).", "rev-vdW-DF2 relaxation of a slab in our DFT code (112 atoms): 39 s on 16 vCPUs (AMD EPYC).", "rev-vdW-DF2 single point on a slab in our DFT code, with a search for lower electronic states, 2 runs (112 atoms): 30 to 340 s each on 16 vCPUs (AMD EPYC).", "r²SCAN+rVV10 single point on a slab in our DFT code, with a search for lower electronic states (112 atoms): 181 s on 16 vCPUs (AMD EPYC).", "optB88-vdW single point on a slab in our DFT code, with a search for lower electronic states (112 atoms): 49 s on 16 vCPUs (AMD EPYC).", "RPBE single point on a slab in our DFT code, with a search for lower electronic states (112 atoms): 39 s on 16 vCPUs (AMD EPYC).", "searches for saddles and their ends with a learned potential, and not DFT (154 atoms): 31 s on one shared H100.", "rev-vdW-DF2 single point on a slab in our DFT code, with a search for lower electronic states (154 atoms): 609 s on 32 vCPUs (Intel Xeon).", "r²SCAN+rVV10 single point on a slab in our DFT code, with a search for lower electronic states (154 atoms): 326 s on 32 vCPUs (Intel Xeon).", "optB88-vdW single point on a slab in our DFT code, with a search for lower electronic states (154 atoms): 368 s on 32 vCPUs (Intel Xeon).", "RPBE single point on a slab in our DFT code, with a search for lower electronic states (154 atoms): 440 s on 32 vCPUs (Intel Xeon).", "rev-vdW-DF2 force constants of an adsorbate by finite differences in our DFT code, 7 runs (154 atoms): 1,617 to 2,197 s each on 16 vCPUs (AMD EPYC, Intel Xeon)."]}